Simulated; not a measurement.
{"formula": "InF3", "space_group": "R-3c", "property": "relaxed structure and ground state", "method": {"name": "vdW-DF-cx", "program": "VASP 6.6.1", "in_general": "The crystal is relaxed with density functional theory in VASP, a plane-wave PAW code, using vdW-DF-cx, a nonlocal van der Waals functional, with spin. DFT starts from a learned potential's guess (PET-MAD or PET-OMat) where that lies near the starting structure, and from the starting structure too where the guess goes far. A few collinear magnetic orders are tried wherever a moment survives, and the relaxation keeps the starting symmetry unless such an order lowers it. All this is at 0 K, for perfectly ordered crystals, without zero-point energy, spin–orbit coupling or a Hubbard U. VASP gives the energies, forces and stresses, and our own optimiser moves the atoms and the cell, with the stress corrected for the finite cutoff."}, "values": {"volume_Å3_per_atom": 14.72, "density_g_per_cm3": 4.85, "formation_energy_eV_per_atom": -2.534, "band_gap_eV": 4.22, "least_direct_gap_eV": 4.27, "magnetic_order": "none"}, "structure": {"cell": {"a": 5.272, "c": 14.675}, "sites": [["In", "6b", 0, 0, 0], ["F", "18e", 0.3583, 0, 0.25]], "relaxed_in": "vdW-DF-cx", "starting_structure": "a measured one from the Crystallography Open Database", "before_relaxation": {"space_group": "R-3c", "cell": {"a": 5.41, "c": 14.377}, "sites": [["In", "6b", 0, 0, 0], ["F", "18e", 0.3916, 0, 0.25]]}}, "measured": ["Measured at an unlisted temperature: a = 5.410 Å and c = 14.377 Å (Hoppe and Kissel, Journal of Fluorine Chemistry 24, 327, 1984; COD 1535574). The relaxed volume is 3.1% smaller. In the measured cell, the relaxed fractional coordinates put every atom within 0.18 Å of its measured place."], "notes_on_the_results": {"notes": ["Relaxed InF₃: space group R-3c, 8 atoms in the primitive cell, 14.72 Å³ per atom, 4.85 g/cm³", "Neighbours: In has 6 F at 2.09 Å [InF₆ octahedron]. F has 2 In at 2.09 Å (138° apart). The shortest In–In distance is 3.90 Å.", "DFT ends in this structure both from the starting structure and from a learned potential's guess.", "Formation energy: −2.534 eV per atom, from tetragonal In (space group I4/mmm) and F₂ molecules.", "Magnetism: no moments survive from a start with parallel spins.", "Band gap (vdW-DF-cx): 4.22 eV, indirect, from the zone-boundary point k = (0, 0.5, 1) to Γ. The least direct gap is 4.27 eV, at Γ. Here k is in the reciprocal axes of the conventional cell."]}, "run_times": {"this_calculation": ["VASP, vdW-DF-cx single point, 3 runs (8 atoms): from 23 s to 57 s (both of those: 50 k-points, spin-polarised, light settings) on 16 vCPUs (AMD EPYC), summing to 2.1 min.", "The learned potential PET-OMat, finite-difference Hessian to precondition DFT's relaxation, 2 runs (8 atoms): 10 to 11 s each on 4 vCPUs (AMD EPYC).", "VASP, vdW-DF-cx relaxation, 2 runs (8 atoms): 60 s (50 k-points, 3 steps) and 1.9 min (3×3×3 k-mesh, 7 steps) on 16 vCPUs.", "VASP, vdW-DF-cx single point with band energies (8 atoms, 108 k-points, bands at 74 k-points): 88 s on 16 vCPUs (Intel Xeon).", "Together these used 1.7 vCPU-hours."]}}